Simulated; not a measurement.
{"formula": "Ba2YPdO6", "space_group": "Fm-3m", "property": "magnetocrystalline anisotropy and orbital moments", "method": {"name": "r²SCAN with spin–orbit coupling, by second variation with a local stand-in for r²SCAN's exchange–correlation kernel in the spins' response", "program": "dft", "known_error": "On 20 ferromagnetic metals in our tests, given their measured structures and orders, it had the measured easy direction for 15 and the anisotropy constant within a factor of two for 10, but another order can reverse its sign."}, "notes": ["These values belong to the calculated collinear order, which may well not be the real one, and another order would have others.", "The finest k-mesh has 343 points, with 89 empty bands and a smearing of 0.1 eV.", "By its cubic symmetry the crystal has no anisotropy of second order.", "The remaining notes are on the crystal's structure and ground state.", "Without a U, r²SCAN can turn an insulating oxide or halide with moments into a metal.", "r²SCAN can give a metal moments that are too large, or that the real one lacks, and can choose the wrong order."], "caution": "The crystal's structure or ground state is in some doubt; see the notes after the results.", "structure": {"cell": {"a": 8.346}, "sites": [["Ba", "8c", 0.25, 0.25, 0.25], ["Y", "4a", 0, 0, 0], ["Pd", "4b", 0.5, 0.5, 0.5], ["O", "24e", 0.2637, 0, 0]], "relaxed_in": "r²SCAN", "starting_structure": "a calculated one from the Alexandria database"}, "values": {"anisotropy_constant_MJ_per_m3": null}, "ground_state": {"method": "r²SCAN", "program": "dft", "energy_above_hull_meV_per_atom": 18, "magnetic_order": "ferromagnetic"}, "notes_on_the_results": {"notes": ["None of the figures below is given as a value, since it is an oxide or a halide that comes out as a metal, which is often false and then spoils the anisotropy.", "Spin–orbit coupling is added to the collinear state by second variation. In r²SCAN the spin moments within atomic spheres are Pd 0.31, O 0.10 μB. The net spin moment gives μ₀M = 0.08 T.", "Orbital moments within atomic spheres, in second variation, with the spins along a, and positive where parallel to the atom's spin: Pd 0.050; O 0.008 μB.", "The remaining notes are on the crystal's structure and ground state.", "The Pd ions lie on a symmetry axis and, by a rough count from the net moment, may have their d level partly filled. Uniform strains that split it led to no clearly lower state, but no run started from a Jahn–Teller distortion that alternates from ion to ion. So r²SCAN could have missed a gap that needs such a distortion, or an order of the orbitals or charges."]}, "run_times": {"this_property": ["r²SCAN single point with force-theorem magnetic anisotropy (10 atoms, 7×7×7 k-mesh, spin-polarised): 35 s on 4 vCPUs (AMD EPYC)."]}}